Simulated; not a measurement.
{"formula": "K2BaSnTe4", "space_group": "I-42m", "property": "refractive index and optical absorption", "method": {"name": "r²SCAN+rVV10 by independent particles, moved to HSE06's gap, without excitons, local fields, phonons or spin–orbit coupling", "program": "dft", "known_error": "In our tests on 54 crystals with direct gaps over 1.2 eV, it missed the refractive index measured below the gap by 3% on average, while Abbe numbers were about a quarter too high, and absorption near the edge was often only half the measured."}, "notes": ["If p, d or f levels of Te form a band edge, spin–orbit coupling mixes them, which can brighten a weak or forbidden transition, though not one that parity forbids, and can shrink the spread between polarisations.", "The onsets share the error of HSE06's gap. In our tests on 150 semiconductors to which it gave 1 to 4 eV, HSE06 missed the measured gap by 0.3 eV on average, and was up to about 1 eV too narrow in ionic ones.", "Coordinates of k are in the reciprocal axes of the conventional cell.", "The remaining notes are on the crystal's structure and ground state.", "Without spin–orbit coupling, a narrow gap in r²SCAN+rVV10 of a compound of Sb, Te, Hg or Tl can be too wide as well as too narrow."], "caution": "Some of these results are doubtful; see the notes after them.", "structure": {"cell": {"a": 8.402, "c": 8.339}, "sites": [["K", "4c", 0, 0.5, 0], ["Ba", "2a", 0, 0, 0], ["Sn", "2b", 0, 0, 0.5], ["Te", "8i", 0.1925, 0.1925, 0.3082]], "relaxed_in": "r²SCAN+rVV10", "starting_structure": "a calculated one from the Materials Project"}, "values": {"refractive_index_at_long_wavelengths": 2.55, "electronic_permittivity": 6.52, "refractive_index_at_589_nm": 2.99, "refractive_index_at_589_nm_by_polarisation": {"across c": 2.98, "along c": 3.01}, "birefringence_at_long_wavelengths": 0.045, "birefringence_at_589_nm": 0.025, "abbe_number": null, "onset_of_direct_absorption_at_1_per_μm_eV": 2.28, "onset_above_band_gap_eV": 0.71, "onset_of_direct_absorption_at_10_per_μm_eV": 2.54, "direct_absorption_at_589_nm_per_μm": 0.38, "efficiency_of_an_ideal_solar_cell_0.5_μm_thick_by_direct_absorption_percent": 12.8}, "ground_state": {"method": "r²SCAN+rVV10", "program": "dft", "energy_above_hull_meV_per_atom": 2, "magnetic_order": "none"}, "notes_on_the_results": {"notes": ["Every transition is moved up by 0.44 eV, which makes the least direct gap 1.57 eV, as in HSE06. That is also its band gap.", "The transition across r²SCAN+rVV10's least direct gap, at the zone-boundary point k = (1, 0, 0), is forbidden or nearly so: its Kane energy 2|p|²/m is under 0.01 eV. The first transition at that point whose mean Kane energy is 1 eV or more lies 1.80 eV higher.", "Direct absorption that is under 1 per μm, but can still matter in a thick piece, begins at the least direct gap of 1.57 eV.", "Some polarisation reaches 1 per μm at 2.24 eV, and at 2.37 eV all of them do, a spread of 0.13 eV. By axis, it is first reached at 2.24 eV across c and 2.37 eV along c.", "Up to 9 eV, the mean ε₂, smoothed by 0.1 eV, has peaks of 9.0 at 2.8 eV and 12 at 4.9 eV.", "Light of 589 nm lies above the direct gap, so the index there is the real part of a complex one, which we haven't tested and which can change fast with the wavelength. The mean index rises by 1.2429 from 656 to 486 nm, for an Abbe number of 1.6, which doesn't count, since the crystal absorbs at or near those wavelengths.", "Sunlight (AM1.5G) offers 26.7 mA/cm² above the band gap of 1.57 eV, of which a film 500 nm thick on a mirror, with no reflection at its front, absorbs 11.2. With only the radiative loss of a perfect absorber with that gap, a film's efficiency would be 12.8%.", "Spin–orbit coupling, which is left out, narrows the least direct gap by 0.05 eV, and may move the onsets by as much."]}, "run_times": {"this_property": ["HSE06 single point with band energies (8 atoms, 4×4×4 k-mesh, bands at 1 k-point): 23 s on 16 vCPUs (AMD EPYC).", "r²SCAN+rVV10 single point with independent-particle optics (8 atoms, 4×4×4 k-mesh, 109 bands, k·p interpolation between the k-points): 52 s on 4 vCPUs (Intel Xeon).", "r²SCAN+rVV10 single point with independent-particle optics (8 atoms, 4×4×4 k-mesh, 1 k-point for the optics, 20 empty bands): 28 s on 4 vCPUs (Intel Xeon).", "Together these used 11 vCPU-minutes."]}}